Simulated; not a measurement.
{"formula": "V8Os", "space_group": "I4/mmm", "property": "optical response and colour of a metal", "method": {"name": "r²SCAN", "program": "dft", "known_error": "In our tests on 21 metals, its reflectance near 633 nm missed the measured one by 4 percentage points in the median, but by 19 to 28 in copper, TiN and AuAl₂, and in an earlier test by 38 in VN."}, "notes": ["The spectrum is that of independent particles, without local fields or spin–orbit coupling. The free electrons' damping isn't calculated, but taken as 0.1 eV. The transitions between bands are smeared by 0.1 eV, and their lifetimes, which would smooth peaks and dips, are left out.", "A reflectance is a flat surface's at normal incidence, and the colour is that of its mirror reflection in daylight. They and ε are means over polarisations. The film is free-standing and has that mean ε, and the sunlight is AM1.5G. The sphere is far smaller than the wavelength, and a value for a range is a mean over photon energy. The dip is the lowest clear local minimum from 390 to 750 nm, and its place is only rough.", "The lowest plasmon is taken as the first energy at which ε₁ rises through zero with an ε₂ under 2, or under 5 if that zero is sharp. The strongest peak of energy loss can lie far higher. Over 8 eV ε₁ often grazes zero, so the plasmon can be many eV wide, and another zero could have counted. Its energy hasn't been tested against measurement."], "values": {"unscreened_plasma_energy_of_free_electrons_eV": 5.74, "least_unscreened_plasma_energy_over_polarisations_eV": 5.06, "polarisation_of_plasmon_and_onset": "along c", "lowest_plasmon_eV": 10.99, "interband_onset_eV": null, "reflectance_percent": {"450 nm": 53, "550 nm": 57, "633 nm": 56, "650 nm": 56}, "permittivity_at_633_nm": {"ε1": 5.8, "ε2": 27}, "dip_in_reflectance": {"wavelength_nm": 440, "reflectance_percent": 53}, "interband_ε2": {"0.5 eV": 63, "0.75 eV": 27, "1 eV": 22, "1.25 eV": 22, "1.5 eV": 23, "2 eV": 27, "3 eV": 26, "5 eV": 9.8}, "colour_CIELAB": {"L*": 80, "a*": -1, "b*": 2, "C*": 3}, "sunlight_absorbed_by_an_opaque_piece_percent": 38, "daylight_through_a_10_nm_film_percent": 16, "width_of_hyperbolic_range_eV": 0.0, "absorption_of_a_small_sphere_in_water_um2_per_um3": {"400 to 700 nm": 9.2, "700 to 1350 nm": 5.2}, "mean_interband_ε2_from_800_to_2500_nm": 27}, "structure": {"cell": {"a": 8.971, "c": 2.965}, "sites": [["V", "8h", 0.3327, 0.3327, 0], ["V", "8i", 0.3355, 0, 0], ["Os", "2a", 0, 0, 0]], "relaxed_in": "r²SCAN", "starting_structure": "a calculated one from the Open Quantum Materials Database"}, "ground_state": {"method": "r²SCAN", "program": "dft", "energy_above_hull_meV_per_atom": 13, "magnetic_order": "none"}, "notes_on_the_results": {"notes": ["The free electrons' plasma energy is 5.74 eV (5.1 across c and 6.9 along c). The plasmon is given for light polarised along c, where the crystal conducts best. That polarisation's ε₁ first rises through zero at 1.42 eV, but with an ε₂ of 20 that is too damped to count as a plasmon. The lowest zero that is sharp, or has little loss, is the plasmon at 10.99 eV.", "Up to 8 eV, the mean ε₂ of the transitions between bands has local peaks of 32 at 3.5 eV and 5.3 at 7.0 eV. For light polarised along c, the ε₂ of the transitions between bands is already over 1 at 0.3 eV, the lowest energy that is looked at, so no onset is given. A clear window, in which it stays under 1 just above the plasmon, is looked for only where the plasmon lies under 5 eV.", "The absorption of a small sphere of it in water has no strong, clear peak between 0.5 and 5 eV, but rises to 34 μm² per μm³ by 5 eV. The sphere's plasmon needs ε₁ near −3.5 and a small ε₂.", "From 3.45 eV to 3.52 eV, ε₁ is negative for one polarisation and positive for another. But to count as hyperbolic it has to be larger in size than ε₂ in both, and no such range is 0.05 eV wide. Within that stretch it comes nearest at 3.48 eV, where ε is −1.0 + 33i across c and 0.67 + 30i along c."]}, "run_times": {"this_property": ["r²SCAN single point with independent-particle optics (9 atoms, 648 k-points, 146 bands, k·p interpolation between the k-points): 60 s on 4 vCPUs (AMD EPYC)."]}}